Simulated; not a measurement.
{"formula": "FeSb2Se4", "space_group": "C2/m", "property": "surface energy and band edges", "of": {"face": "(0 0 1)", "terminations": ["Se, with Sb at 0.71 Å beneath it as cut", "Se, with Sb at 0.50 Å beneath it as cut"]}, "method": {"name": "r²SCAN+rVV10 on a slab", "program": "dft", "known_error": "Magnets with a gap are untested, and on ten faces of other crystals ionisation energies were on average 0.8 eV too low in r²SCAN and 0.4 eV off in HSE06, and up to 1.7 and 1.1 too low."}, "notes": ["The slab was started in the crystal's magnetic order, and no other was tried at the face.", "Layers, chains or molecules can stay where the learned potential left them, with forces under the limit, so the outer atoms' moves are unsure.", "The moments are sizes, for each element's outermost atoms, however deep those lie. Each is within a sphere whose radius is about 0.4 of its atom's shortest bond, so a change in that bond at the face changes the value by that alone.", "The cut breaks only long contacts, 3.9 Sb–Se (3.22 Å) per nm², for the two new faces together.", "The slab's two sides differ, so its energy and stress are their means, and any pair of numbers is in the order of the terminations.", "The slab's atoms weren't shaken in DFT, so any distortion that orders the orbitals at the face may have been missed. In our tests with a U on six faces whose ions have a choice of orbitals, shaking lowered two surface energies, by 12 and 23%.", "The slab is bare and stoichiometric. A learned potential (PET-OMat) chose its cut and starting positions, from which r²SCAN+rVV10 relaxed it, with its middle held. A reconstruction may have been missed.", "The values leave out spin–orbit coupling.", "The remaining notes are on the crystal's structure and ground state.", "Without a U, the gap in r²SCAN+rVV10 of a compound with moments on an open d shell can be several times too narrow.", "r²SCAN+rVV10 can choose the wrong magnetic order, or give one to a crystal that really has none."], "caution": "Some of these results are doubtful; see the notes after them.", "structure": {"cell": {"a": 12.898, "b": 3.946, "c": 15.376, "beta": 114.63}, "sites": [["Fe", "2a", 0, 0, 0], ["Fe", "2d", 0, 0.5, 0.5], ["Sb", "4i", 0.147, 0, 0.3767], ["Sb", "4i", 0.223, 0, 0.8657], ["Se", "4i", 0.1516, 0, 0.55], ["Se", "4i", 0.1542, 0, 0.1697], ["Se", "4i", 0.3865, 0, 0.0401], ["Se", "4i", 0.4867, 0, 0.3262]], "relaxed_in": "r²SCAN+rVV10", "starting_structure": "a calculated one from the Open Quantum Materials Database", "slab": {"atoms": 56, "thickness_A": 28.0, "surface_cell": {"a": 6.73, "b": 7.89, "gamma": 73.4}}}, "values": {"mean_surface_energy_J_per_m2": 0.21, "ionisation_energy_eV": [4.46, 4.31], "electron_affinity_eV": [3.89, 3.75], "mean_tensile_surface_stress_averaged_over_directions_N_per_m": 0.3, "outer_atoms_move_out_from_slab_middle_A": [{"Se": 0.1}, {"Se": 0.08}], "moment_within_spheres_of_topmost_atoms_μB": [{"Fe": 3.4}, {"Fe": 3.39}], "their_moment_within_spheres_in_the_crystal_μB": [{"Fe": 3.39}, {"Fe": 3.36}]}, "ground_state": {"method": "r²SCAN+rVV10", "program": "dft", "energy_above_hull_meV_per_atom": 40, "magnetic_order": "antiferromagnetic", "kind_of_order_is_decided_in_this_method": false}, "notes_on_the_results": {"notes": ["A calculation of the band edges in HSE06 failed.", "The surface stress isn't converged with thickness: a thinner slab gives 0.0 N/m.", "The remaining notes are on the crystal's structure and ground state.", "The magnetic order is undecided, since an order in a larger cell might lie lower by a rougher run, and the search that included it couldn't be completed.", "In its magnetic order, a distortion strains the crystal by up to 0.7% and shifts atoms by up to 0.03 Å, which is averaged out in the structure that is given."]}, "run_times": {"this_property": ["The learned potential PET-OMat, first guess at the structure, which DFT may not use (28 atoms): 12 s on 4 vCPUs (Intel Xeon).", "The learned potential PET-OMat, screening and relaxations of candidate slabs, 3 runs (at most 96 atoms): from 2.3 min (1 face) to 6.9 min (14 faces) on 16 vCPUs (AMD EPYC), summing to 12 min.", "r²SCAN+rVV10 single point, with its SCF unconverged, 4 runs (spin-polarised): from 3.6 min (28 atoms, 60 k-points) to 68 min (56 atoms, 20 k-points, cell with vacuum) on 16 vCPUs (AMD EPYC), summing to 2.6 h.", "r²SCAN+rVV10 single point, with its SCF unconverged (140 atoms, 8 k-points, spin-polarised, cell with vacuum): 2.2 h on 32 vCPUs (AMD EPYC).", "r²SCAN+rVV10 single point, 7 runs (spin-polarised): from 14 min (28 atoms, 336 k-points) to 2.4 h (56 atoms, 20 k-points, cell with vacuum) on 32 vCPUs, summing to 8.3 h.", "r²SCAN+rVV10 single point, 2 runs (spin-polarised, cell with vacuum): 9.8 min (56 atoms, 6 k-points) and 21 min (28 atoms, 9 k-points) on 16 vCPUs (AMD EPYC).", "r²SCAN+rVV10 relaxation in a fixed cell, 3 runs (spin-polarised, cell with vacuum): from 29 min (28 atoms, 12 k-points, 7 steps) to 3.0 h (56 atoms, 12 k-points, 7 steps) on 16 vCPUs (AMD EPYC), summing to 4.2 h.", "r²SCAN+rVV10 relaxation in a fixed cell, 2 runs (15 k-points, spin-polarised, cell with vacuum): 11 min (56 atoms, 2 steps) and 2.9 h (84 atoms, 9 steps) on 32 vCPUs (AMD EPYC).", "r²SCAN+rVV10 single point with band energies, with its SCF unconverged (56 atoms, 20 k-points, bands at 20 k-points, spin-polarised, cell with vacuum): 1.9 h on 16 vCPUs (AMD EPYC).", "r²SCAN+rVV10 single point with band energies, 2 runs (spin-polarised, cell with vacuum): 3.0 h (56 atoms, 20 k-points, bands at 20 k-points) and 3.0 h (84 atoms, 28 k-points, bands at 17 k-points) on 32 vCPUs (Intel Xeon).", "r²SCAN+rVV10 single point with band energies, 2 runs (28 atoms, bands at 1 k-point, spin-polarised): 1.8 min (30 k-points) and 14 min (12 k-points) on 16 vCPUs (AMD EPYC).", "HSE06 single point with band energies (28 atoms, 12 k-points, bands at 7 k-points, spin-polarised): 69 min on 32 vCPUs (Intel Xeon).", "HSE06 single point, with its SCF unconverged, 2 runs (28 atoms, 9 k-points, spin-polarised, cell with vacuum): 6.9 to 11 min each on 16 vCPUs (AMD EPYC).", "HSE06 single point, with its SCF unconverged (56 atoms, 6 k-points, spin-polarised, cell with vacuum): 49 min on 32 vCPUs (Intel Xeon).", "r²SCAN+rVV10 single point, out of memory, 2 runs (140 atoms, 8 k-points, spin-polarised, cell with vacuum): 22 to 32 s each on 16 vCPUs.", "r²SCAN+rVV10 single point, out of memory (140 atoms, 8 k-points, spin-polarised, cell with vacuum): 5 s on 32 vCPUs (Intel Xeon).", "r²SCAN+rVV10 relaxation in a fixed cell, with its SCF unconverged, 3 runs (84 atoms, spin-polarised, cell with vacuum): from 35 min (15 k-points) to 97 min (6 k-points) on 32 vCPUs (AMD EPYC), summing to 3.1 h.", "r²SCAN+rVV10 relaxation in a fixed cell, out of memory, 2 runs (84 atoms, spin-polarised, cell with vacuum): 4 s (6 k-points) and 16 s (15 k-points) on 32 vCPUs (AMD EPYC).", "HSE06 single point, out of memory (56 atoms, 6 k-points, spin-polarised, cell with vacuum): 55 s on 16 vCPUs (AMD EPYC).", "Together these used 947 vCPU-hours.", "These runs were for 5 cuts of its faces together."]}}